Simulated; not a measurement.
{"material": "ZrO2 with Y on 3.12% of the cation sites and H on 1.56% of the anion sites, stress-free", "wanted": "its permittivity, stiffness and piezoelectric constants", "series": ["ZrO2 with 1 Y on cation sites and 1 X on anion sites, in a cell of 32 formula units, stress-free: the element X changes", "Fluorite oxides with 1 Y on cation sites and 1 H on anion sites, in a cell of 32 formula units, stress-free: the host changes", "ZrO2 with 1 X on cation sites and 1 H on anion sites, in a cell of 32 formula units, stress-free: the element X changes", "ZrO2 with n Y on cation sites and n H on anion sites, in a cell of 32 formula units, stress-free: the number n changes"], "method": "Plane-wave PAW DFT in our DFT code, at 0 K, in a neutral periodic cell of 32 formula units, Zr31YO63H, with a smooth cutoff centred at 570 eV (510 in HSE06). Structures were searched with the learned potential PET-MAD, and relaxed on the forces of r²SCAN+rVV10. The cations are in one fixed quasi-random arrangement. Vacancies and guest anions are on the lowest sites that a search of each stress-free phase found. The search for the tetragonal phase leans against forms in which Hf and Zr lose their eighth bond, so such a form can lie lower. The cell's edges are relaxed and its angles held, but for the monoclinic one. Values in r²SCAN, PBEsol, LDA and HSE06 are each relaxed again in that functional, on its own lattice. Gaps are between the last filled and the first empty level on four k-points that include Γ, after a search for lower electronic states. Optical permittivities and Born charges are by perturbation theory, on k-points that our DFT code refines. The ions' harmonic response, the stiffness and the Berry phases are by finite differences on the k-point (¼, ¼, ¼), and in HSE06 on those four points.", "definitions": "Permittivities are relative and at fixed strain, stiffnesses are at fixed field, and piezoelectric constants are the proper ones. All are those of one domain, with no part from moving walls, hopping defects or a change of phase. Axes 1, 2 and 3 are x, y and z, which lie along or near each cell's a, b and c. In the polar phase a is the long axis, and c points along the polarisation as counted from the fluorite structure. The tetragonal phase has a cell like the fluorite's, and its fourfold axis is that of its largest shift, which is usually a. d33f is along c, with the plane across it clamped. A mean is a third of the trace. The effective polar frequency is that at which one vibration with all the Born charges' strength would give the ions' part of the permittivity. The shifts are means along axis 3, for a field or a strain along it, and linearity is tested only there. Coordinations are Hoppe's effective ones.", "known_errors": ["Mean errors of r²SCAN+rVV10 against measurements at room temperature, with marks that were set beforehand: monoclinic and polar fluorites' static permittivity, 17% on 4 values (mark 25%); bulk yttria-stabilised zirconia's static permittivity, 21% on 4 values (mark 20%) and 44% on 1 change with doping, which misses; doped tetragonal and cubic films' static permittivity, 41% on 6 values (mark 25%), which misses; yttria-stabilised zirconia's optical permittivity, 9% on 1 value (mark 10%).", "For HfO2 and its alloys alone, the sizes were off by these amounts: static permittivity −31 to +145% (8 values).", "For ZrO2 and its alloys alone, the sizes were off by these amounts: static permittivity −11 to +27% (6 values); optical permittivity +9% (1 value).", "Laboratories differ by up to about half on these permittivities. Stiffnesses, piezoelectric constants, strained films and uncompensated vacancies weren't checked against measurements.", "Against denser k-meshes, in one or two doped cells, the semilocal permittivities, stiffnesses and e33 moved by 0.2% at most, and the shears' e by under 2%, but the one k-point splits tetragonal HfO2's two equal principal values by up to 6%.", "In 16 polar cells VASP, along our DFT code's patterns of shifts, differed on average by 2.9% in the ions' part of ε33, 3.7% in e33 and 0.6% in C33.", "In 3 doped hafnias, the standard deviation between two or three quasi-random arrangements was 0 to 2% in the monoclinic phase's mean static permittivity, 1 to 5% in the polar one's, 18 to 39% in the tetragonal one's and 7 to 43% in e33.", "In 5 doped zirconias, the standard deviation between two or three quasi-random arrangements was 0 to 1% in the monoclinic phase's mean static permittivity, 1 to 10% in the polar one's, 2 to 7% in the tetragonal one's and 3 to 32% in e33."], "phases": {"polar orthorhombic (Pca2₁)": {"mean_static_permittivity": {"r²SCAN+rVV10": 24.9, "r²SCAN": 25.7, "PBEsol": 26.2, "LDA": 24.4, "HSE06": 24.6}, "static_permittivity_11_22_33": {"r²SCAN+rVV10": [21.1, 26.4, 27.0], "r²SCAN": [21.6, 27.5, 27.9], "PBEsol": [22.3, 28.4, 27.7], "LDA": [21.0, 26.3, 25.9], "HSE06": [20.7, 26.3, 26.7]}, "mean_optical_permittivity": {"r²SCAN+rVV10": 5.04, "r²SCAN": 5.01, "PBEsol": 5.49, "LDA": 5.48, "HSE06": 4.67}, "e33_C_per_m2": {"r²SCAN+rVV10": -1.61, "r²SCAN": -1.42, "PBEsol": -1.51, "LDA": -1.73, "HSE06": -1.33}, "e31_C_per_m2": {"r²SCAN+rVV10": -1.57, "r²SCAN": -1.82, "PBEsol": -1.46, "LDA": -1.1, "HSE06": -1.88}, "e32_C_per_m2": {"r²SCAN+rVV10": -1.86, "r²SCAN": -1.84, "PBEsol": -1.74, "LDA": -1.68, "HSE06": -1.74}, "e15_C_per_m2": {"r²SCAN+rVV10": -0.23, "r²SCAN": -0.28, "PBEsol": -0.23, "LDA": -0.16, "HSE06": -0.3}, "e24_C_per_m2": {"r²SCAN+rVV10": 0.7, "r²SCAN": 0.71, "PBEsol": 0.75, "LDA": 0.75, "HSE06": 0.62}, "d33_pm_per_V": {"r²SCAN+rVV10": -2.6, "r²SCAN": -1.8, "PBEsol": -2.5, "LDA": -3.5, "HSE06": -1.5}, "d31_pm_per_V": {"r²SCAN+rVV10": -2.2, "r²SCAN": -3.5, "PBEsol": -2.1, "LDA": -0.4, "HSE06": -4.0}, "d32_pm_per_V": {"r²SCAN+rVV10": -3.2, "r²SCAN": -3.0, "PBEsol": -3.1, "LDA": -2.9, "HSE06": -2.5}, "d15_pm_per_V": {"r²SCAN+rVV10": -2.7, "r²SCAN": -3.5, "PBEsol": -2.9, "LDA": -1.7, "HSE06": -3.7}, "d24_pm_per_V": {"r²SCAN+rVV10": 8.2, "r²SCAN": 8.4, "PBEsol": 9.4, "LDA": 8.8, "HSE06": 7.1}, "d33f_pm_per_V": {"r²SCAN+rVV10": -4.34, "r²SCAN": -3.78, "PBEsol": -4.19, "LDA": -4.68, "HSE06": -3.4}, "C11_C22_C33_GPa": {"r²SCAN+rVV10": [370, 383, 371], "r²SCAN": [349, 382, 376], "PBEsol": [359, 371, 360], "LDA": [395, 389, 370], "HSE06": [347, 398, 392]}, "C23_C13_C12_GPa": {"r²SCAN+rVV10": [125, 110, 145], "r²SCAN": [126, 102, 135], "PBEsol": [125, 112, 144], "LDA": [132, 128, 164], "HSE06": [130, 100, 134]}, "C44_C55_C66_GPa": {"r²SCAN+rVV10": [86, 87, 122], "r²SCAN": [84, 81, 117], "PBEsol": [80, 81, 116], "LDA": [85, 90, 126], "HSE06": [88, 80, 118]}, "Hill_bulk_and_shear_moduli_GPa": {"r²SCAN+rVV10": [209, 107], "r²SCAN": [203, 104], "PBEsol": [205, 101], "LDA": [222, 107], "HSE06": [207, 106]}, "gap_eV": {"r²SCAN+rVV10": 4.37, "r²SCAN": 4.38, "PBEsol": 3.84, "LDA": 3.86, "HSE06": 5.52}, "lattice_constants_A": {"r²SCAN+rVV10": [5.274, 5.068, 5.093], "r²SCAN": [5.289, 5.079, 5.107], "PBEsol": [5.259, 5.057, 5.081], "LDA": [5.216, 5.023, 5.041], "HSE06": [5.271, 5.064, 5.093]}, "what_explains_them_in_r²SCAN+rVV10": {"volume_per_cation_site_A3": 34.03, "density_g_per_cm3": 5.987, "by_element": {"Y": {"coordination": 6.9, "bond_A": 2.253, "bader_charge_e": 2.23, "mean_born_charge_e": 3.93, "shift_against_O_pm_per_MV_per_cm": 1.07, "shift_against_O_pm_per_percent_of_strain": -1.93}, "Zr": {"coordination": 6.7, "bond_A": 2.146, "bader_charge_e": 2.69, "mean_born_charge_e": 5.36, "shift_against_O_pm_per_MV_per_cm": 0.9, "shift_against_O_pm_per_percent_of_strain": -1.15}, "O": {"coordination": 3.4, "bond_A": 2.147, "bader_charge_e": -1.35, "mean_born_charge_e": -2.68}, "H": {"coordination": 3.0, "bond_A": 2.156, "bader_charge_e": -0.65, "mean_born_charge_e": -0.96, "shift_against_O_pm_per_MV_per_cm": -0.76, "shift_against_O_pm_per_percent_of_strain": 1.4}}, "largest_shear_stress_that_the_held_shape_leaves_GPa": 0.2, "anions'_mean_polar_shift_A": 0.284, "vacancies'_and_guest_anions'_sites": [{"what": "H", "bonded_sites": ["Y", "Zr", "Zr"], "nearest_dopant_A": 2.0}], "effective_polar_frequency_per_cm": 308, "ions'_part_of_the_permittivity_33": {"linear": 22.1, "between fields of ±1 MV/cm": 22.1}, "with_the_ions_clamped": {"e33_C_per_m2": 0.64, "C33_GPa": 417}, "ions'_part_of_e33_C_per_m2": {"linear": -2.25, "between strains of ±0.5%": -2.25}}}, "tetragonal (P4₂/nmc)": {"mean_static_permittivity": {"r²SCAN+rVV10": 47.6, "r²SCAN": 55.6, "PBEsol": 50.4, "LDA": 39.4, "HSE06": 51.6}, "static_permittivity's_principal_values": {"r²SCAN+rVV10": [18.5, 62.0, 62.1], "r²SCAN": [18.4, 73.6, 74.7], "PBEsol": [19.9, 65.4, 65.8], "LDA": [20.5, 48.4, 49.2], "HSE06": [18.7, 68.0, 68.1]}, "mean_optical_permittivity": {"r²SCAN+rVV10": 5.09, "r²SCAN": 5.06, "PBEsol": 5.57, "LDA": 5.58, "HSE06": 4.72}, "Hill_bulk_and_shear_moduli_GPa": {"r²SCAN+rVV10": [191, 77]}, "gap_eV": {"r²SCAN+rVV10": 4.49, "r²SCAN": 4.51, "PBEsol": 3.86, "LDA": 3.77, "HSE06": 5.5}, "lattice_constants_A": {"r²SCAN+rVV10": [5.202, 5.088, 5.088], "r²SCAN": [5.228, 5.099, 5.099], "PBEsol": [5.179, 5.075, 5.075], "LDA": [5.112, 5.037, 5.037], "HSE06": [5.203, 5.081, 5.081]}, "share_of_Hf_and_Zr_with_eight_bonds_of_those_that_vacancies_allow": {"r²SCAN+rVV10": 1.0, "r²SCAN": 1.0, "PBEsol": 1.0, "LDA": 1.0, "HSE06": 1.0}, "what_explains_them_in_r²SCAN+rVV10": {"volume_per_cation_site_A3": 33.67, "density_g_per_cm3": 6.05, "by_element": {"Y": {"coordination": 7.6, "bond_A": 2.272, "bader_charge_e": 2.23, "mean_born_charge_e": 3.91, "shift_against_O_pm_per_MV_per_cm": 1.42}, "Zr": {"coordination": 6.7, "bond_A": 2.155, "bader_charge_e": 2.69, "mean_born_charge_e": 5.44, "shift_against_O_pm_per_MV_per_cm": 2.26}, "O": {"coordination": 3.4, "bond_A": 2.158, "bader_charge_e": -1.35, "mean_born_charge_e": -2.72}, "H": {"coordination": 3.0, "bond_A": 2.182, "bader_charge_e": -0.65, "mean_born_charge_e": -0.96, "shift_against_O_pm_per_MV_per_cm": -2.26}}, "largest_shear_stress_that_the_held_shape_leaves_GPa": 0.3, "anions'_mean_tetragonal_shift_along_a_b_c_A": [0.26, 0.01, 0.01], "vacancies'_and_guest_anions'_sites": [{"what": "H", "bonded_sites": ["Y", "Zr", "Zr", "Zr"], "nearest_dopant_A": 2.1}], "effective_polar_frequency_per_cm": 213, "ions'_part_of_the_permittivity_33": {"linear": 56.8, "between fields of ±1 MV/cm": 56.7}}}, "monoclinic (P2₁/c)": {"mean_static_permittivity": {"r²SCAN+rVV10": 19.4, "r²SCAN": 19.8, "PBEsol": 20.3, "LDA": 19.1, "HSE06": 19.0}, "static_permittivity's_principal_values": {"r²SCAN+rVV10": [16.0, 20.4, 21.9], "r²SCAN": [16.4, 20.7, 22.2], "PBEsol": [16.7, 21.2, 22.9], "LDA": [15.8, 20.0, 21.7], "HSE06": [16.1, 19.7, 21.2]}, "mean_optical_permittivity": {"r²SCAN+rVV10": 4.86, "r²SCAN": 4.83, "PBEsol": 5.27, "LDA": 5.27, "HSE06": 4.49}, "Hill_bulk_and_shear_moduli_GPa": {"r²SCAN+rVV10": [175, 91]}, "gap_eV": {"r²SCAN+rVV10": 4.19, "r²SCAN": 4.21, "PBEsol": 3.64, "LDA": 3.65, "HSE06": 5.35}, "lattice_constants_A": {"r²SCAN+rVV10": [5.308, 5.143, 5.228], "r²SCAN": [5.343, 5.165, 5.223], "PBEsol": [5.305, 5.139, 5.21], "LDA": [5.251, 5.096, 5.181], "HSE06": [5.33, 5.159, 5.199]}, "what_explains_them_in_r²SCAN+rVV10": {"angles_deg": [90.0, 90.0, 99.2], "volume_per_cation_site_A3": 35.22, "density_g_per_cm3": 5.785, "by_element": {"Y": {"coordination": 6.9, "bond_A": 2.244, "bader_charge_e": 2.22, "mean_born_charge_e": 3.87, "shift_against_O_pm_per_MV_per_cm": 0.5}, "Zr": {"coordination": 6.7, "bond_A": 2.142, "bader_charge_e": 2.68, "mean_born_charge_e": 5.28, "shift_against_O_pm_per_MV_per_cm": 0.57}, "O": {"coordination": 3.4, "bond_A": 2.145, "bader_charge_e": -1.34, "mean_born_charge_e": -2.65}, "H": {"coordination": 2.9, "bond_A": 2.139, "bader_charge_e": -0.64, "mean_born_charge_e": -0.91, "shift_against_O_pm_per_MV_per_cm": 0.05}}, "largest_shear_stress_that_the_held_shape_leaves_GPa": 0.2, "vacancies'_and_guest_anions'_sites": [{"what": "H", "bonded_sites": ["Y", "Zr", "Zr"], "nearest_dopant_A": 2.0}], "effective_polar_frequency_per_cm": 353, "ions'_part_of_the_permittivity_33": {"linear": 15.4, "between fields of ±1 MV/cm": 15.5}}}}, "changes": {"from": "ZrO2, stress-free", "the polar phase's mean static permittivity": {"r²SCAN+rVV10": -0.1, "r²SCAN": -0.1, "PBEsol": -0.2, "LDA": -0.1, "HSE06": -0.2, "methods_agree_on_the_sign": "too close to tell"}, "the polar phase's e33, in C/m²": {"r²SCAN+rVV10": 0.05, "r²SCAN": 0.06, "PBEsol": 0.05, "LDA": 0.05, "HSE06": 0.08, "methods_agree_on_the_sign": "yes"}, "the polar phase's d33 with its plane clamped, in pm/V": {"r²SCAN+rVV10": 0.09, "r²SCAN": 0.12, "PBEsol": 0.1, "LDA": 0.08, "HSE06": 0.16, "methods_agree_on_the_sign": "yes"}, "the tetragonal phase's mean static permittivity": {"r²SCAN+rVV10": -1.1, "r²SCAN": -1.2, "PBEsol": -1.1, "LDA": -0.8, "HSE06": -0.7, "methods_agree_on_the_sign": "yes"}, "the monoclinic phase's mean static permittivity": {"r²SCAN+rVV10": -0.4, "r²SCAN": -0.3, "PBEsol": -0.3, "LDA": -0.4, "HSE06": -0.2, "methods_agree_on_the_sign": "too close to tell"}}, "r²SCAN+rVV10_structure_of_the_polar_phase": {"cell_A": [[10.548, 0.0, 0.0], [0.0, 10.135, 0.0], [0.0, 0.0, 10.186]], "fractional_positions": {"Y": "0.9875 0.9922 0.9967", "Zr": "0.9842 0.9911 0.5003; 0.0148 0.7571 0.7496; 0.0145 0.7591 0.2497; 0.9846 0.4912 0.9989; 0.9834 0.4927 0.5013; 0.0142 0.2588 0.7480; 0.0138 0.2634 0.2568; 0.7649 0.9907 0.7486; 0.7662 0.9913 0.2497; 0.7355 0.7596 0.0010; 0.7345 0.7588 0.4998; 0.7642 0.4909 0.7505; 0.7655 0.4925 0.2490; 0.7335 0.2576 0.0001; 0.7330 0.2575 0.4996; 0.4841 0.9910 0.0000; 0.4837 0.9906 0.5007; 0.5158 0.7576 0.7504; 0.5155 0.7592 0.2504; 0.4865 0.4929 0.9999; 0.4847 0.4914 0.4999; 0.5153 0.2572 0.7498; 0.5155 0.2579 0.2504; 0.2640 0.9886 0.7519; 0.2647 0.9905 0.2516; 0.2349 0.7571 0.0000; 0.2341 0.7581 0.4999; 0.2652 0.4914 0.7489; 0.2658 0.4923 0.2499; 0.2402 0.2619 0.9987; 0.2355 0.2578 0.4993", "O": "0.8640 0.8531 0.8712; 0.8837 0.8551 0.6235; 0.8663 0.8569 0.3757; 0.8784 0.8493 0.1276; 0.9336 0.5875 0.8185; 0.8159 0.5902 0.5698; 0.9334 0.5898 0.3201; 0.8153 0.5873 0.0672; 0.8648 0.3546 0.8744; 0.8830 0.3558 0.6238; 0.8656 0.3559 0.3748; 0.8877 0.3556 0.1244; 0.9284 0.0927 0.8071; 0.8140 0.0879 0.5636; 0.9362 0.0895 0.3160; 0.8152 0.0963 0.0751; 0.6151 0.8937 0.8749; 0.6329 0.8929 0.6241; 0.6154 0.8936 0.3748; 0.6329 0.8957 0.1243; 0.6825 0.6585 0.8196; 0.5662 0.6593 0.5692; 0.6840 0.6600 0.3189; 0.5666 0.6601 0.0705; 0.6145 0.3935 0.8737; 0.6335 0.3931 0.6243; 0.6157 0.3942 0.3742; 0.6354 0.3931 0.1244; 0.6804 0.1579 0.8206; 0.5656 0.1587 0.5705; 0.6824 0.1597 0.3198; 0.5626 0.1603 0.0693; 0.3672 0.8544 0.8750; 0.3832 0.8555 0.6253; 0.3659 0.8555 0.3752; 0.3850 0.8571 0.1249; 0.4334 0.5895 0.8197; 0.3164 0.5898 0.5696; 0.4336 0.5903 0.3194; 0.3166 0.5886 0.0696; 0.3655 0.3556 0.8736; 0.3843 0.3551 0.6235; 0.3654 0.3564 0.3734; 0.3864 0.3571 0.1237; 0.4292 0.0913 0.8214; 0.3151 0.0902 0.5715; 0.4323 0.0906 0.3212; 0.3095 0.0902 0.0706; 0.1216 0.8849 0.8696; 0.1331 0.8939 0.6230; 0.1157 0.8938 0.3749; 0.1379 0.8892 0.1274; 0.1822 0.6541 0.8210; 0.0668 0.6590 0.5700; 0.1835 0.6590 0.3204; 0.0667 0.6570 0.0708; 0.1160 0.3905 0.8758; 0.1346 0.3927 0.6249; 0.1159 0.3958 0.3763; 0.1355 0.3870 0.1256; 0.1750 0.1517 0.8322; 0.0665 0.1608 0.5676; 0.1823 0.1609 0.3172", "H": "0.0698 0.1707 0.0808"}}, "run_times": ["one phase's search with PET-MAD, and its r²SCAN+rVV10 relaxations in our DFT code, 6 runs (96 atoms): 397 to 970 s each on 8 vCPUs (AMD EPYC, Intel Xeon).", "r²SCAN+rVV10 relaxations and responses to fields and strains, for 3 phases, in our DFT code (96 atoms): 2,792 s on 16 vCPUs (Intel Xeon).", "the phases relaxed again in r²SCAN, in our DFT code, with steps from PET-MAD (96 atoms): 189 s on 8 vCPUs (AMD EPYC).", "r²SCAN relaxations and responses to fields and strains, for 3 phases, in our DFT code (96 atoms): 1,532 s on 16 vCPUs (AMD EPYC).", "the phases relaxed again in PBEsol, in our DFT code, with steps from PET-MAD (96 atoms): 78 s on 8 vCPUs (AMD EPYC).", "PBEsol relaxations and responses to fields and strains, for 3 phases, in our DFT code (96 atoms): 1,090 s on 16 vCPUs (Intel Xeon).", "the phases relaxed again in LDA, in our DFT code, with steps from PET-MAD (96 atoms): 197 s on 8 vCPUs (Intel Xeon).", "LDA relaxations and responses to fields and strains, for 3 phases, in our DFT code (96 atoms): 1,035 s on 16 vCPUs (Intel Xeon).", "HSE06 relaxations and responses to fields and strains, for 3 phases, in our DFT code (96 atoms): 323 s on one H100."]}